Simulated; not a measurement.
{"formula": "La7ScAl8O24", "space_group": "Pm-3m", "property": "band gap under pressure", "method": {"name": "r²SCAN, from cells of slightly less and more volume with the shape and atoms relaxed, at 0 K", "program": "dft", "known_error": "In our tests of r²SCAN on nine mostly stiff crystals without moments, the gap's dE/d ln V was on average 1.0 eV from the measured one and its dE/dP 7 meV per GPa, though a soft crystal's error per GPa can be many times that."}, "notes": ["The remaining notes are on the crystal's structure and ground state.", "The gap in r²SCAN is typically 20 to 30% too narrow, by our tests."], "caution": "Some of these results are doubtful; see the notes after them.", "structure": {"cell": {"a": 7.533}, "sites": [["La", "1a", 0, 0, 0], ["La", "3c", 0, 0.5, 0.5], ["La", "3d", 0.5, 0, 0], ["Sc", "1b", 0.5, 0.5, 0.5], ["Al", "8g", 0.2524, 0.2524, 0.2524], ["O", "12i", 0, 0.2511, 0.2511], ["O", "12j", 0.5, 0.2544, 0.2544]], "relaxed_in": "r²SCAN", "starting_structure": "a calculated one from the Materials Project"}, "values": {"gap_slope_with_pressure_meV_per_GPa": 16.6, "gap_slope_with_log_volume_eV": -3.54, "least_direct_gap_slope_with_log_volume_eV": null, "hydrostatic_bulk_modulus_GPa": 213}, "ground_state": {"method": "r²SCAN", "program": "dft", "energy_above_hull_meV_per_atom": 65, "band_gap_eV": 3.06, "magnetic_order": "none"}, "notes_on_the_results": {"notes": ["With 2% less and more volume (steps of 0.02 in ln V), and the shape and atoms relaxed, the pressure changes by +4.44 and −4.08 GPa, which is a bulk modulus of 213 GPa.", "The r²SCAN gap changes by +71 meV when squeezed and by −71 meV when stretched, so dE/d ln V is −3.54 eV and dE/dP is 16.6 meV per GPa.", "The least direct gap is given no slope, since the cell folds the bands of a smaller one.", "A small strain leads to a lower energy, so the structure may be unstable, and these results are for it with its symmetry kept."]}, "run_times": {"this_property": ["r²SCAN relaxation in a fixed cell, 3 runs (40 atoms, 5×5×5 k-mesh): from 10 s (1 step) to 20 s (3 steps) on 16 vCPUs (Intel Xeon), summing to 49 s.", "r²SCAN single point with band energies, 3 runs (40 atoms, 3×3×3 k-mesh, bands at 16 k-points): 10 to 11 s each on 16 vCPUs (Intel Xeon), summing to 32 s.", "Together these used 22 vCPU-minutes."]}}